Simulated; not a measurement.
{"material": "amorphous Sb₂₇Se₃₈Te₃₅", "nominal_atomic_percent": {"Sb": 27.0, "Se": 38.0, "Te": 35.0}, "how_its_cells_were_made": "A learned potential (a NEP) cooled 6 melts of about 100 atoms (starting temperature 1200 K) at 0.7 K/ps, under 0.3 GPa, and another, PET-MAD, annealed them. VASP, in r²SCAN+rVV10 without spin, then relaxed each glass's atoms and volume at 0 K. The melts were cooled under a load, which was chosen to bring six trial glasses near their measured densities. So fast a quench leaves more disorder than a real glass has, and the composition may really crystallise or unmix.", "cell": "Number 1 of 6. One cell's values scatter about the glass's.", "atoms_in_the_cell": {"Sb": 26, "Se": 37, "Te": 34}, "structure": {"method": "A learned potential's quench, last relaxed in r²SCAN+rVV10 by our DFT code.", "cubic_cell_side_angstrom": 14.651, "positions_angstrom": {"Sb": [[11.0, 1.93, 3.72], [1.53, 3.79, 8.93], [4.31, 2.46, 11.75], [12.19, 3.63, 9.59], [9.63, 11.57, 13.47], [5.36, 7.46, 3.62], [8.23, 4.83, 10.15], [13.03, 4.43, 1.6], [6.15, 7.8, 8.58], [9.05, 5.42, 2.19], [2.36, 7.86, 6.66], [13.97, 9.99, 13.44], [0.66, 11.28, 2.92], [14.49, 0.54, 5.21], [11.12, 8.05, 0.31], [3.11, 8.55, 0.73], [11.93, 12.57, 5.99], [5.26, 6.11, 12.97], [14.65, 3.59, 12.61], [4.98, 12.89, 6.47], [7.31, 8.94, 0.75], [1.49, 9.13, 9.99], [10.59, 4.66, 12.98], [12.61, 10.18, 8.49], [0.18, 7.11, 2.9], [5.75, 12.09, 13.95]], "Se": [[5.75, 10.84, 1.64], [3.13, 14.04, 7.87], [11.75, 12.53, 3.42], [10.79, 5.8, 10.49], [9.4, 3.69, 4.8], [2.92, 12.18, 3.92], [9.52, 10.27, 1.21], [3.11, 12.34, 11.94], [14.5, 5.17, 10.42], [5.14, 5.97, 0.95], [14.51, 12.7, 6.1], [7.39, 7.27, 10.85], [13.24, 3.26, 4.02], [1.49, 10.14, 7.63], [11.24, 6.69, 2.76], [12.32, 2.48, 11.97], [7.82, 13.67, 13.96], [3.95, 8.41, 12.93], [7.9, 7.91, 3.37], [10.78, 3.25, 1.06], [14.38, 2.16, 0.65], [11.38, 9.59, 12.5], [1.72, 9.03, 3.74], [2.92, 6.87, 8.97], [5.75, 5.12, 4.6], [1.11, 6.93, 0.39], [13.63, 8.29, 9.89], [13.14, 9.7, 1.2], [4.82, 9.85, 9.78], [8.83, 6.44, 14.26], [5.42, 4.12, 9.52], [3.11, 4.7, 12.32], [2.18, 5.33, 3.15], [14.63, 1.66, 9.02], [12.72, 5.95, 13.64], [0.57, 4.24, 6.54], [8.0, 5.48, 7.6]], "Te": [[2.51, 14.61, 3.05], [5.77, 3.4, 1.2], [3.35, 1.75, 6.86], [11.47, 13.64, 14.56], [8.13, 9.74, 7.47], [11.85, 0.83, 6.4], [11.54, 4.92, 6.08], [7.43, 14.36, 6.9], [2.29, 2.75, 1.03], [13.65, 12.94, 13.02], [10.04, 7.04, 7.07], [3.25, 4.81, 5.47], [8.19, 12.45, 4.95], [5.06, 13.66, 10.93], [1.01, 12.19, 10.49], [8.69, 14.09, 2.81], [9.57, 2.1, 9.02], [8.67, 0.8, 11.3], [4.92, 9.13, 5.9], [7.21, 10.12, 12.52], [1.22, 1.25, 11.34], [6.26, 11.81, 9.03], [13.41, 14.38, 2.63], [12.47, 13.35, 10.44], [3.05, 0.76, 13.95], [5.95, 2.47, 7.65], [9.98, 9.64, 9.68], [14.0, 6.66, 6.26], [6.74, 3.04, 13.3], [1.84, 11.19, 0.27], [6.23, 0.12, 1.67], [9.75, 12.95, 10.45], [4.91, 0.79, 4.13], [12.21, 9.07, 5.9]]}}, "density": {"method": "The volume that VASP's r²SCAN+rVV10 gave after the learned potential's quench.", "known_error": "It was about 4% under the measured density in 32 chalcogenide glasses and films.", "g_per_cm3": 5.5}, "thermal_conductivity": {"method": "Calculated by the harmonic theory of Allen and Feldman, in r²SCAN+rVV10 without spin, by our plane-wave PAW DFT code. That relaxed the cell's atoms again at its volume, to 0.003 eV/Å, and found its force constants by perturbation theory, at 300 eV and Γ. They were interpolated to 4×4×4 wavevectors. The long-ranged forces of the Born charges are left out in this cell, where the filled and empty levels at that k-point, which may be a defect's, lie within 0.5 eV, and the levels there are smeared by 0.05 eV. A mode's diffusivity sums its couplings to the others by the heat flux, and we gave that sum's delta function a Gaussian's standard deviation of 0.31 meV, which is four spacings of the lower half of the modes. The modes have Bose–Einstein statistics, and the structure is frozen at every temperature. Anharmonicity, the long free paths of sound waves, any electrons' heat and a film's interfaces are left out.", "known_error": "It usually reads low, and it failed its check on changes. For about 35 chalcogenide glasses and films at room temperature, it gave a median of about 0.75 of the measured value, and 0.6 to 1.15 for eight in ten. Most bulk selenides read about 0.7, as did Ge₂Sb₂Te₅, the best-measured film, while one laboratory's films and two Te-rich glasses mostly read high. It followed the changes among bulk Ge–Ga–Se glasses, but among like tellurides it did worse than assuming none. Other temperatures are unchecked, and many such glasses soften or crystallise below 600 K.", "cautions": ["Some of these results are doubtful; see the notes after them."], "at_300_k_w_per_m_k": 0.17, "along_x_y_and_z_at_300_k_w_per_m_k": [0.179, 0.174, 0.158], "by_temperature_w_per_m_k": {"100 K": 0.158, "150 K": 0.165, "200 K": 0.168, "250 K": 0.169, "300 K": 0.17, "400 K": 0.171, "500 K": 0.171, "600 K": 0.172}, "notes_on_the_results": {"cautions": ["In this cell, some interpolated modes away from Γ are imaginary, and are left out."]}}, "run_times": ["r²SCAN+rVV10 relaxation, perturbation theory and Allen–Feldman sums in our DFT code (97 atoms): 1,010 s on 16 vCPUs (AMD EPYC)."]}